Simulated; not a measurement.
{"formula": "BiF5", "space_group": "I4/m", "property": "phonon spectrum", "method": {"name": "harmonic phonons by finite displacements in r²SCAN+rVV10", "program": "The DFT code for the forces and phonopy 4.13 for the interpolation, with our own scripts for the force constants and sums", "known_error": "In our tests of r²SCAN on insulators without moments, the highest optical frequency at Γ, without any longitudinal shift, was typically 1.3% from the measured one (91 crystals) and the entropy at 298 K 1.2% (62), with nine in ten within about 6 and 4%, but one soft polar mode was 30% too low."}, "notes": ["The force constants are from frozen waves at 8 distinct wavevectors, on a superlattice that is at least 12 Å across.", "The LO–TO splitting is from Born charges and ε∞ found by perturbation theory with r²SCAN.", "The optical frequencies at Γ are without the shift of the longitudinal modes.", "The sums over the modes are given whether or not the crystal survives to each temperature, and leave out anharmonicity and thermal expansion.", "An instability between the calculated wavevectors could be missed, as could a weak one to a uniform strain.", "The Debye temperature is that of a Debye spectrum with the same mean frequency, and can lie far from the usual one, which rests on the sound waves.", "The dispersion's lines are in the reciprocal axes of the conventional cell, and run from Γ up to the wave that doubles the primitive cell. A point with * is interpolated, which is least sure for the lowest branches, and can make a real mode imaginary. At ζ = 0 the longitudinal modes have their shift for that direction.", "Wavevectors q are in the reciprocal axes of the conventional cell. After ≡ comes the shortest equivalent one.", "The vibrations are calculated without spin–orbit coupling, which can shift them with such heavy atoms.", "The remaining notes are on the crystal's structure and ground state.", "The gap of a halide in r²SCAN+rVV10 is typically 25 to 35% too narrow, by our tests."], "caution": "Some of these results are doubtful; see the notes after them.", "values": {"has_imaginary_modes": false, "highest_frequency_cm-1": 627, "optical_frequencies_at_gamma_cm-1": [118, 123, 126, 159, 159, 177, 177, 191, 191, 251, 444, 554, 576, 598, 598], "highest_longitudinal_frequency_at_gamma_cm-1": 627, "frequencies_at_zone_boundary_cm-1": {"q = (1/2, 1/2, 0)": [36, 38, 56, 92, 112, 122, 152, 169, 176, 183, 191, 234, 241, 444, 555, 579, 600, 624], "q = (0, 0, 1) ≡ (1, 0, 0)": [43, 61, 61, 76, 129, 129, 135, 157, 157, 190, 223, 229, 229, 444, 571, 582, 607, 607], "q = (1/2, 0, 1/2)": [53, 61, 84, 100, 103, 120, 146, 192, 192, 208, 213, 242, 251, 509, 557, 582, 601, 609]}, "dispersion_cm-1": {"(ζ, 0, 0)": {"ζ = 0": [0, 0, 0, 118, 123, 126, 159, 166, 177, 177, 191, 226, 251, 444, 554, 576, 598, 627], "ζ = 1/4*": [12, 19, 29, 112, 117, 123, 162, 170, 174, 181, 191, 226, 250, 444, 554, 577, 600, 626], "ζ = 1/2*": [26, 36, 50, 93, 114, 126, 162, 163, 167, 186, 198, 226, 246, 445, 558, 579, 603, 621], "ζ = 3/4*": [38, 52, 60, 81, 119, 128, 149, 159, 160, 189, 211, 228, 238, 444, 565, 581, 606, 613], "ζ = 1": [43, 61, 61, 76, 129, 129, 135, 157, 157, 190, 223, 229, 229, 444, 571, 582, 607, 607]}, "(ζ, ζ, 0)": {"ζ = 0": [0, 0, 0, 118, 123, 126, 159, 166, 177, 177, 191, 226, 251, 444, 554, 576, 598, 627], "ζ = 1/8*": [9, 10, 23, 118, 118, 123, 160, 170, 176, 178, 191, 226, 250, 444, 554, 576, 599, 627], "ζ = 1/4*": [21, 22, 41, 105, 116, 122, 158, 174, 175, 180, 190, 227, 248, 444, 554, 577, 599, 626], "ζ = 3/8*": [31, 33, 52, 95, 113, 122, 154, 171, 176, 182, 190, 231, 244, 444, 555, 578, 600, 625], "ζ = 1/2": [36, 38, 56, 92, 112, 122, 152, 169, 176, 183, 191, 234, 241, 444, 555, 579, 600, 624]}, "(0, 0, ζ)": {"ζ = 0": [0, 0, 0, 123, 126, 159, 159, 177, 177, 191, 191, 208, 251, 554, 559, 576, 598, 598], "ζ = 1/4*": [29, 29, 109, 120, 121, 133, 133, 173, 173, 213, 213, 222, 250, 547, 555, 580, 599, 599], "ζ = 1/2*": [49, 49, 99, 99, 100, 120, 154, 177, 177, 227, 227, 236, 244, 518, 561, 582, 601, 601], "ζ = 3/4*": [62, 62, 82, 104, 104, 128, 130, 172, 172, 206, 230, 230, 231, 474, 567, 583, 605, 605], "ζ = 1": [43, 61, 61, 76, 129, 129, 135, 157, 157, 190, 223, 229, 229, 444, 571, 582, 607, 607]}}, "density_of_states": {"bin_width_cm-1": 40, "percent_of_modes": [3, 10, 15, 11, 15, 13, 5, 0, 0, 0, 0, 2, 3, 5, 7, 10]}, "mean_frequency_cm-1": 263, "mean_frequency_by_element_cm-1": {"Bi": 148, "F": 286}, "debye_temperature_of_the_mean_frequency_K": 505, "widest_gap_cm-1": 190, "branch_groups": [{"branches": 13, "range_cm-1": [0, 254], "kinetic_energy_percent": {"F": 79, "Bi": 21}}, {"branches": 3, "range_cm-1": [444, 583], "kinetic_energy_percent": {"F": 99}}, {"branches": 2, "range_cm-1": [598, 627], "kinetic_energy_percent": {"F": 85, "Bi": 15}}], "zero_point_energy_meV_per_atom": 48.9, "vibrational_free_energy_meV_per_atom": {"50 K": 48, "100 K": 45, "200 K": 28, "298 K": 2, "600 K": -115, "1000 K": -328}, "vibrational_entropy_J_per_K_mol_atoms": {"50 K": 3.8, "100 K": 10.4, "200 K": 21.1, "298 K": 28.9, "600 K": 44.7, "1000 K": 57.1}, "isochoric_heat_capacity_J_per_K_mol_atoms": {"50 K": 6.4, "100 K": 12.6, "200 K": 18.3, "298 K": 21.0, "600 K": 23.7, "1000 K": 24.5}, "isochoric_specific_heat_at_298_K_J_per_g_K": 0.415, "mean_on_site_force_constant_N_per_m": {"Bi": 615, "F": 135}, "rms_displacement_along_one_axis_at_298_K_Å": {"Bi": 0.108, "F": 0.152}, "rms_displacement_along_one_axis_at_0_K_Å": {"Bi": 0.034, "F": 0.072}, "rms_displacement_by_axis_at_298_K_Å": {"Bi": {"c": 0.081, "perpendicular to c": 0.12}, "F": {"c": 0.147, "perpendicular to c": 0.155}}}, "measured": ["The measured highest infrared-active phonon that isn't an LO mode is 618 cm⁻¹, at 293 K, by infrared spectroscopy, on a polycrystalline sample (Wassermann and Kraus, Acta Crystallographica Section E: Crystallographic Communications, 2024).", "A measured frequency includes anharmonicity, which a harmonic one leaves out, and a mode that the measurement doesn't see can lie higher.", "Measured: highest zone-centre phonon 618 cm⁻¹ (powder, 293 K, infrared spectroscopy)."], "structure": {"cell": {"a": 6.29, "c": 4.26}, "sites": [["Bi", "2a", 0, 0, 0], ["F", "2b", 0, 0, 0.5], ["F", "8h", 0.1019, 0.2955, 0]], "relaxed_in": "r²SCAN+rVV10", "starting_structure": "a measured one from the Crystallography Open Database"}, "ground_state": {"method": "r²SCAN+rVV10", "program": "dft", "energy_above_hull_meV_per_atom": 0, "magnetic_order": "none"}, "notes_on_the_results": {"notes": ["The zone's boundary is listed only where a wave doubles the cell. The softest mode there has 83% of its kinetic energy on Bi and 17% on F, and moves the atoms mostly along c. Bi moves furthest.", "The displacements are rough, since they rest on long waves that slide layers, chains or molecules past one another.", "The remaining notes are on the crystal's structure and ground state.", "Its volume ends 8% smaller than in the measured structure from which it began. The calculation leaves out thermal and zero-point expansion.", "Learned potentials relaxed some other structures of this formula and put them higher, and DFT didn't calculate them, so one may still be lower."]}, "run_times": {"this_property": ["r²SCAN+rVV10 single point, 9 runs (6 atoms, 384 k-points): 16 to 34 s each on 4 vCPUs (Intel Xeon), summing to 4.4 min.", "r²SCAN+rVV10 single point, 44 runs: from 6 s (12 atoms, 192 k-points) to 71 s (36 atoms, 64 k-points) on 16 vCPUs, summing to 21 min.", "r²SCAN DFPT permittivity and Born charges with their ground state (6 atoms, 108 k-points, further k-points of its own for the field's response): 13 s on 4 vCPUs (AMD EPYC).", "phonopy, phonon spectrum and thermal properties from given force constants (6 atoms): 2 s on 4 vCPUs (Intel Xeon).", "phonopy, phonon density of states from given force constants (6 atoms): 2 s on 4 vCPUs (Intel Xeon).", "phonopy, phonon dispersion from given force constants (6 atoms): 1 s on 4 vCPUs (Intel Xeon).", "Together these used 5.9 vCPU-hours."]}}